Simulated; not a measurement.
{"formula": "MgCoIrSn", "space_group": "F-43m", "property": "Bader charges", "method": {"name": "r²SCAN, with Bader's analysis of the density", "program": "our DFT code", "known_error": "In our tests on over 100 crystals, our DFT code's and VASP's mean charges of an element differed by 0.01 e in the median, and by about 0.3 e at most, in perchlorates, where our DFT code's match a calculation with all the electrons."}, "notes": ["A Bader charge is not an oxidation state: in a salt it's usually smaller, and in an alloy it also counts how the atoms share the space.", "Our own script averages the atoms' charges, and gives any maximum of the density on a bond between two like atoms of a non-metal or metalloid to those atoms.", "Electrons between the atoms, as in an electride, count as an atom's unless the density has a maximum there.", "The values leave out spin–orbit coupling.", "The remaining notes are on the crystal's structure and ground state.", "r²SCAN puts the magnetic metals Cr, Fe and Co too low in energy beside many of their compounds, so one that has been made can seem unstable, most of all where that element is among its competing phases.", "r²SCAN can give a metal moments that are too large, or that the real one lacks, and can choose the wrong order."], "caution": "The crystal's structure or ground state is in some doubt; see the notes after the results.", "values": {"mean_charges_e": {"Mg": 1.62, "Co": -0.22, "Ir": -1.86, "Sn": 0.46}, "mean_basin_volumes_Å3": {"Mg": 5.0, "Co": 14.5, "Ir": 24.6, "Sn": 16.8}}, "structure": {"cell": {"a": 6.252}, "sites": [["Mg", "4a", 0, 0, 0], ["Co", "4c", 0.25, 0.25, 0.25], ["Ir", "4d", 0.75, 0.75, 0.75], ["Sn", "4b", 0.5, 0.5, 0.5]], "relaxed_in": "r²SCAN", "starting_structure": "a calculated one from the Open Quantum Materials Database"}, "ground_state": {"method": "r²SCAN", "program": "our DFT code", "energy_above_hull_meV_per_atom": 82, "magnetic_order": "antiferromagnetic"}, "notes_on_the_results": {"notes": ["The remaining notes are on the crystal's structure and ground state.", "In its magnetic order, a distortion strains the crystal by up to 1.8%, which is averaged out in the structure that is given."]}, "run_times": {"this_property": ["Our DFT code, r²SCAN single point with Bader charges (16 atoms, 392 k-points, spin-polarised): 46 s on 16 vCPUs (AMD EPYC)."]}}